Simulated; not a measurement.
{"formula": "Ba3Al3N5", "space_group": "P-1", "property": "relaxed structure and formation energy", "method": {"name": "r²SCAN", "program": "dft", "known_error": "On compounds other than oxides and halides in our tests, it missed measured formation enthalpies by 0.06 eV per atom and volumes by 1.6% on average. Its competing phases and elements may have used any of our builds. Put on one zero, their energies agreed within 0.13 meV per atom in nine of ten, but about one magnetic run in fifty ended in another state."}, "notes": ["A learned potential took the relaxation's first steps, and DFT finished it. No distortion of lower symmetry was looked for, except any that an order of spins or orbitals brings, so the crystal may be unstable against one.", "The hull is built from a list of measured and predicted phases of these elements, in the same method. Most of those were relaxed by a learned potential and then loosely by DFT, which in a few left the potential's cell as it was.", "A label such as Ba1 counts that element's sites, in the structure's order.", "The formation energy is relative to bcc Ba, fcc Al and N₂ molecules.", "Our list of phases has no other structure of this formula, so none was compared.", "The relaxed crystal is itself among the listed phases, one from the Materials Project.", "The gap in r²SCAN is typically 20 to 30% too narrow, by our tests."], "structure": {"cell": {"a": 5.876, "b": 7.566, "c": 8.786, "alpha": 108.76, "beta": 100.74, "gamma": 96.78}, "sites": [["Ba", "2i", 0.1625, 0.1581, 0.217], ["Ba", "2i", 0.1647, 0.3558, 0.882], ["Ba", "2i", 0.3096, 0.9285, 0.6107], ["Al", "2i", 0.1966, 0.47, 0.5806], ["Al", "2i", 0.4017, 0.6077, 0.2933], ["Al", "2i", 0.4157, 0.8195, 0.9772], ["N", "2i", 0.1317, 0.5475, 0.39], ["N", "2i", 0.2806, 0.0154, 0.9223], ["N", "2i", 0.3142, 0.7185, 0.1314], ["N", "2i", 0.3189, 0.2438, 0.5448], ["N", "2i", 0.4361, 0.6115, 0.7812]], "relaxed_in": "r²SCAN", "before_relaxation": {"source": "a calculated one from the Materials Project", "space_group": "P-1", "cell": {"a": 5.95, "b": 7.635, "c": 8.877, "alpha": 108.79, "beta": 100.95, "gamma": 96.57}, "sites": [["Ba", "2i", 0.1611, 0.1608, 0.2159], ["Ba", "2i", 0.1661, 0.357, 0.8802], ["Ba", "2i", 0.3108, 0.9271, 0.6099], ["Al", "2i", 0.198, 0.4702, 0.5798], ["Al", "2i", 0.4011, 0.608, 0.2924], ["Al", "2i", 0.4162, 0.8198, 0.9772], ["N", "2i", 0.1306, 0.548, 0.39], ["N", "2i", 0.2811, 0.016, 0.9219], ["N", "2i", 0.3131, 0.7179, 0.1301], ["N", "2i", 0.3213, 0.2444, 0.5444], ["N", "2i", 0.4359, 0.6114, 0.7808]]}}, "values": {"formation_energy_eV_per_atom": -1.173, "energy_above_hull_meV_per_atom": 42, "cohesive_energy_eV_per_atom": 4.89, "band_gap_eV": 2.11, "gap_is_direct": false, "least_direct_gap_eV": 2.23, "density_g_per_cm3": 5.24, "volume_Å3_per_atom": 16.21, "magnetic_order": "none", "dimensions_of_bonding": 3, "is_polar": false, "nearest_neighbours_Å": {"Al–N": 1.89, "Ba–N": 2.63}, "neighbours": {"Ba1": "6 N (5 at 2.64 to 2.89 and 1 at 3.43 Å), 4 Al at 3.26 to 3.44 Å and 2 Ba at 3.42 and 3.49 Å [1 more N at 3.92 Å]", "Ba2": "8 N at 2.78 to 3.34 Å and 3 Al (1 at 3.07, 1 at 3.17 and 1 at 3.24 Å)", "Ba3": "7 N at 2.63 to 3.61 Å, 5 Al at 3.24 to 3.54 Å and 3 Ba (1 at 3.42, 1 at 3.49 and 1 at 3.52 Å) [1 more N at 4.00 Å]", "Al1": "4 N (1 at 1.89, 2 at 1.93 and 1 at 1.99 Å) and 2 Al at 2.63 and 2.64 Å [AlN₄ tetrahedron, angles 94 to 124°]", "Al2": "4 N at 1.89 to 2.01 Å and 1 Al at 2.63 Å [AlN₄ tetrahedron, angles 91 to 114°]", "Al3": "4 N (2 at 1.91, 1 at 1.92 and 1 at 1.96 Å) and 1 Al at 2.67 Å [AlN₄, with angles of 92, 110, 113 and 121°]", "N1": "3 Al (1 at 1.93, 1 at 1.99 and 1 at 2.01 Å) and 3 Ba (1 at 2.85, 1 at 2.89 and 1 at 3.03 Å)", "N2": "2 Al at 1.91 and 1.92 Å (88° apart) and 4 Ba at 2.64 to 2.85 Å", "N3": "2 Al at 1.89 and 1.91 Å (146° apart) and 5 Ba (2 at 2.78 to 2.82 and 3 at 3.16 to 3.43 Å)", "N4": "2 Al at 1.89 and 1.91 Å (88° apart) and 5 Ba (4 at 2.63 to 3.14 and 1 at 3.61 Å)", "N5": "3 Al (1 at 1.93, 1 at 1.96 and 1 at 2.00 Å) and 4 Ba (2 at 2.76 to 2.82 and 2 at 3.30 to 3.34 Å)"}, "lowest_mixture_of_other_formulas": [{"formula": "Ba3Al2N4", "space_group": "Pnna", "share_of_atoms": 0.818, "formation_energy_eV_per_atom": -1.123, "structure_is_from": "the Materials Project"}, {"formula": "AlN", "space_group": "P6_3mc", "share_of_atoms": 0.182, "formation_energy_eV_per_atom": -1.631, "structure_is_from": "the Materials Project"}], "energy_above_that_mixture_meV_per_atom": 42}, "notes_on_the_results": {"notes": ["Through its 6 N, Ba1 shares a face with 1 Ba, edges with 4 Ba and 4 Al, and corners with 8 Ba (Ba–N–Ba 102 to 164°) and 6 Al. Through its 8 N, Ba2 shares faces with 2 Ba and 3 Al, edges with 4 Ba and 3 Al, and corners with 12 Ba and 4 Al. Through its 7 N, Ba3 shares faces with 2 Ba, edges with 4 Ba and 6 Al, and corners with 10 Ba and 4 Al. Through its 4 N, Al1 shares a face with 1 Ba, edges with 3 Ba and 2 Al, and corners with 6 Ba and 3 Al (Al–N–Al 118 to 157°). Through its 4 N, Al2 shares a face with 1 Ba, edges with 5 Ba and 1 Al, and corners with 4 Ba and 4 Al (Al–N–Al 118 to 157°). Through its 4 N, Al3 shares a face with 1 Ba, edges with 5 Ba and 1 Al, and corners with 4 Ba and 3 Al (Al–N–Al 129 to 146°).", "No moments survive from a start with parallel spins.", "The band gap is indirect, from a point near k = (0.04, −0.37, 0.48) to the zone-boundary point k = (0.5, 0.5, −0.5). The least direct gap lies at the zone-boundary point k = (0, 0.5, −0.5). Here k is in the reciprocal axes of the conventional cell."]}, "run_times": {"relaxation_and_ground_state": ["The learned potential PET-MAD, first guess at the structure, which DFT may not use (22 atoms): 13 s on 4 vCPUs (AMD EPYC).", "r²SCAN single point, 2 runs (22 atoms): 25 s (30 k-points, spin-polarised) and 47 s (112 k-points) on 4 vCPUs (Intel Xeon 6975P-C).", "r²SCAN relaxation (22 atoms, 30 k-points, 5 steps): 28 s on 4 vCPUs (Intel Xeon 6975P-C).", "r²SCAN single point with band energies (22 atoms, 36 k-points, bands at 145 k-points): 30 s on 16 vCPUs (AMD EPYC).", "r²SCAN single point with band energies (22 atoms, 36 k-points, bands at 88 k-points): 3 s on one H100 GPU.", "r²SCAN single point with band energies (22 atoms, 36 k-points, bands at 30 k-points): 44 s on 4 vCPUs (AMD EPYC 7R43).", "Together these used 18 vCPU-minutes and 3 s of an H100."]}}